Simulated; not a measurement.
{"formula": "Ta2Be3Al", "space_group": "P6_3/mmc", "property": "optical response and colour of a metal", "method": {"name": "r²SCAN", "program": "dft", "known_error": "In our tests on 21 metals, its reflectance near 633 nm missed the measured one by 4 percentage points in the median, but by 19 to 28 in copper, TiN and AuAl₂, and in an earlier test by 38 in VN."}, "notes": ["The spectrum is that of independent particles, without local fields or spin–orbit coupling. The free electrons' damping isn't calculated, but taken as 0.1 eV. The transitions between bands are smeared by 0.1 eV, and their lifetimes, which would smooth peaks and dips, are left out.", "A reflectance is a flat surface's at normal incidence, and the colour is that of its mirror reflection in daylight. They and ε are means over polarisations. The film is free-standing and has that mean ε, and the sunlight is AM1.5G. The sphere is far smaller than the wavelength, and a value for a range is a mean over photon energy.", "The lowest plasmon is taken as the first energy at which ε₁ rises through zero with an ε₂ under 2, or under 5 if that zero is sharp. The strongest peak of energy loss can lie far higher. Over 8 eV ε₁ often grazes zero, so the plasmon can be many eV wide, and another zero could have counted. Its energy hasn't been tested against measurement."], "structure": {"cell": {"a": 4.752, "c": 7.665}, "sites": [["Ta", "4f", "1/3", "2/3", 0.066], ["Be", "6h", 0.8202, 0.6404, 0.25], ["Al", "2a", 0, 0, 0]], "relaxed_in": "r²SCAN", "starting_structure": "a calculated one from the Alexandria database"}, "values": {"unscreened_plasma_energy_of_free_electrons_eV": 3.26, "least_unscreened_plasma_energy_over_polarisations_eV": 2.56, "polarisation_of_plasmon_and_onset": "along c", "lowest_plasmon_eV": 20.52, "interband_onset_eV": null, "reflectance_percent": {"450 nm": 53, "550 nm": 51, "633 nm": 53, "650 nm": 53}, "permittivity_at_633_nm": {"ε1": 4.7, "ε2": 22}, "interband_ε2": {"0.5 eV": 47, "0.75 eV": 55, "1 eV": 35, "1.25 eV": 25, "1.5 eV": 22, "2 eV": 22, "3 eV": 16, "5 eV": 9.2}, "colour_CIELAB": {"L*": 77, "a*": 2, "b*": -1, "C*": 2}, "sunlight_absorbed_by_an_opaque_piece_percent": 44, "daylight_through_a_10_nm_film_percent": 22, "width_of_hyperbolic_range_eV": 0.0, "absorption_of_a_small_sphere_in_water_um2_per_um3": {"400 to 700 nm": 13, "700 to 1350 nm": 5.1}, "mean_interband_ε2_from_800_to_2500_nm": 38}, "ground_state": {"method": "r²SCAN", "program": "dft", "energy_above_hull_meV_per_atom": 0, "magnetic_order": "none"}, "notes_on_the_results": {"notes": ["The free electrons' plasma energy is 3.26 eV (2.6 across c and 4.3 along c). The plasmon is given for light polarised along c, where the crystal conducts best. That polarisation's ε₁ first rises through zero at 0.70 eV, but with an ε₂ of 53 that is too damped to count as a plasmon. The lowest zero that is sharp, or has little loss, is the plasmon at 20.52 eV.", "Up to 8 eV, the mean ε₂ of the transitions between bands has a local peak of 55 at 0.7 eV. For light polarised along c, the ε₂ of the transitions between bands is already over 1 at 0.3 eV, the lowest energy that is looked at, so no onset is given. A clear window, in which it stays under 1 just above the plasmon, is looked for only where the plasmon lies under 5 eV.", "At 633 nm, by axis, ε is 7.5 + 23i across c and −1.0 + 20i along c. Depending on the polarisation, it reflects 52% across c and 55% along c, a contrast of 3 points.", "The absorption of a small sphere of it in water has no strong, clear peak between 0.5 and 5 eV, but rises to 54 μm² per μm³ by 5 eV. The sphere's plasmon needs ε₁ near −3.5 and a small ε₂.", "From 5.45 eV to 6.14 eV, ε₁ is negative for one polarisation and positive for another, and that is the widest of several such stretches. But to count as hyperbolic it has to be larger in size than ε₂ in both, and no such range is 0.05 eV wide. Within that stretch it comes nearest at 5.80 eV, where ε is 0.78 + 8.6i across c and −0.80 + 8.5i along c."]}, "run_times": {"this_property": ["r²SCAN single point with independent-particle optics (12 atoms, 486 k-points, 104 bands, k·p interpolation between the k-points): 67 s on 4 vCPUs (Intel Xeon)."]}}